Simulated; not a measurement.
{"formula": "Ca6ZnIn3", "space_group": "P2_1/m", "property": "plasma frequency and Fermi velocity", "method": {"name": "r²SCAN", "program": "The DFT code and BoltzTraP2 26.3.1", "known_error": "In our tests on 28 metals, its plasma frequencies missed the measured ones by 13% in the median and were mostly too high, most of all in the magnets Fe and FeSn, at 1.7 and 2.6 times the measured."}, "notes": ["BoltzTraP2 interpolated the bands from 750 irreducible k-points. The sums over the Fermi surface are at 300 K, without spin–orbit coupling. The plasma frequency is Drude's, unscreened. All electrons are taken to have one mean free path λ, which isn't calculated. Correlations that make electrons heavier are left out."], "structure": {"cell": {"a": 9.417, "b": 5.418, "c": 12.364, "beta": 111.57}, "sites": [["Ca", "2e", 0.0231, 0.25, 0.4193], ["Ca", "2e", 0.262, 0.25, 0.0023], ["Ca", "2e", 0.3661, 0.25, 0.3538], ["Ca", "2e", 0.386, 0.25, 0.6433], ["Ca", "2e", 0.6539, 0.25, 0.1776], ["Ca", "2e", 0.8276, 0.25, 0.838], ["Zn", "2e", 0.5452, 0.25, 0.9091], ["In", "2e", 0.0871, 0.25, 0.7224], ["In", "2e", 0.7366, 0.25, 0.5285], ["In", "2e", 0.9705, 0.25, 0.1299]], "relaxed_in": "r²SCAN", "starting_structure": "a calculated one from the Alexandria database"}, "values": {"plasma_frequency_eV": 1.57, "rms_fermi_velocity_1e5_m_per_s": 2.88, "resistivity_times_mean_free_path_1e-16_ohm_m2": 60.2, "lowest_plasma_frequency_eV": 1.19, "highest_plasma_frequency_eV": 1.96, "resistivity_times_mean_free_path_along_best_axis_1e-16_ohm_m2": 38.6, "resistivity_times_mean_free_path_along_worst_axis_1e-16_ohm_m2": 103}, "ground_state": {"method": "r²SCAN", "program": "dft", "energy_above_hull_meV_per_atom": 38, "magnetic_order": "none"}, "notes_on_the_results": {"notes": ["The plasma frequency is 1.96 eV along b, 1.45 at 10° from the normal to the bc plane and 1.19 at 10° from c, with a root mean square of 1.57. On their own k-mesh, these sums have 0.33 states per eV and atom at the Fermi level.", "The resistivity times λ is 38.6 × 10⁻¹⁶ Ω m² along b, 70.2 at 9° from the normal to the bc plane and 103 at 9° from c, with a harmonic mean of 60.2."]}, "run_times": {"this_property": ["r²SCAN single point with band energies, 7 runs (20 atoms, 96 k-points): from 27 s (bands at 42 k-points) to 75 s (bands at 750 k-points) on 16 vCPUs, summing to 5.3 min.", "BoltzTraP2, band interpolation and Boltzmann transport, 4 runs (20 atoms): from 2 s (8 bands, 42 irreducible k-points) to 6 s (9 bands, 750 irreducible k-points) on 4 vCPUs (AMD EPYC), summing to 13 s.", "Together these used 86 vCPU-minutes."]}}